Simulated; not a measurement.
{"formula": "AgBi2NpO8", "space_group": "P-1", "property": "orbital make-up of the electronic states", "method": {"name": "r²SCAN, with Löwdin's projections of the states", "program": "our DFT code", "known_error": "In our tests on 61 crystals, our DFT code and VASP agreed within 0.05 eV on a centre and 1 point on a share nine times in ten, but another choice of orbitals often changes a share by 10 to 60% of itself, and typically moves a centre by 0.1 eV, or by 0.3 for an early metal's d and 0.7 for a metal's p."}, "notes": ["Our DFT code projects the states on free atoms' orbitals, made orthogonal by Löwdin's method, and our own script averages over energy, so counts and shares are approximate.", "A shell's centre is the mean energy of the middle 80% of its filled states, over all its element's atoms, and its marks are the means around their 10% and 90% points. Its count includes its share of the bonds, so a formally empty shell has one too.", "What a shell has below the lowest energy that is counted, as in the 2s bands of N, O and F, is left out, so its count can be short.", "Energies are from the valence-band top, and states are counted down to −12 eV, or −17 for Bi 6s. A shell may have gaps between its marks, so its centre is a mean and needn't be a level. Weight in a distant band can pull a mark far out, and the centre too.", "In reality the 5f states of Np are much changed by spin–orbit coupling and by correlation, which are left out, so their figures are only a rough guide.", "The shares of the highest filled and the lowest empty state are means over any states that are degenerate with them. Those within 0.3 eV can differ, since a flatter band nearby can outweigh that state.", "The rest of the states lies in shells that aren't named, such as most elements' outer s, or in no orbital, as between the atoms. Most metals' empty p shells aren't projected on, so their neighbours' counts and shares take in part of that weight.", "The d shell of Np is wide enough to take in part of the neighbours' states, so its weight in the filled states can be too high.", "These states are calculated without spin–orbit coupling, which would split Bi 6p.", "The remaining notes are on the crystal's structure and ground state.", "Where empty 5f levels set the gap, that in r²SCAN can be far narrower than a hybrid functional's, and we haven't tested it against measurement."], "values": {"filled_shells": {"Ag 4d": {"electrons_per_atom": 9.1, "centre_eV": -4.37, "lower_mark_eV": -6.0, "upper_mark_eV": -1.9}, "Bi 6s": {"electrons_per_atom": 1.7, "centre_eV": -8.21, "lower_mark_eV": -10.0, "upper_mark_eV": -1.1}, "Bi 6p": {"electrons_per_atom": 1.2, "centre_eV": -3.84, "lower_mark_eV": -5.8, "upper_mark_eV": -1.4}, "Np 6d": {"electrons_per_atom": 1.7, "centre_eV": -4.15, "lower_mark_eV": -5.9, "upper_mark_eV": -2.5}, "Np 5f": {"electrons_per_atom": 3.6, "centre_eV": -2.55, "lower_mark_eV": -4.2, "upper_mark_eV": -0.9}, "O 2p": {"electrons_per_atom": 4.7, "centre_eV": -2.89, "lower_mark_eV": -5.4, "upper_mark_eV": -1.1}}, "shares_within_0.3_eV_of_the_valence_band_top_percent": {"O 2p": 63, "Np 5f": 13, "Bi 6s": 12, "Bi 6p": 4, "Ag 4d": 4, "Np 6d": 1, "the rest": 4}, "shares_within_0.3_eV_of_the_conduction_band_bottom_percent": {"O 2p": 40, "Ag 4d": 29, "Np 5f": 13, "Bi 6p": 8, "Bi 6s": 1, "the rest": 8}, "shares_of_the_highest_filled_state_percent": {"O 2p": 59, "Np 5f": 22, "Bi 6s": 13, "Bi 6p": 2, "the rest": 4}, "shares_of_the_lowest_empty_state_percent": {"O 2p": 36, "Ag 4d": 30, "Np 5f": 16, "Bi 6p": 9, "the rest": 8}}, "structure": {"cell": {"a": 4.768, "b": 5.085, "c": 7.414, "alpha": 86.71, "beta": 90.61, "gamma": 85.21}, "sites": [["Ag", "1a", 0, 0, 0], ["Bi", "2i", 0.427, 0.4758, 0.7664], ["Np", "1b", 0, 0, 0.5], ["O", "2i", 0.1069, 0.284, 0.3528], ["O", "2i", 0.1868, 0.1321, 0.775], ["O", "2i", 0.2834, 0.6821, 0.0199], ["O", "2i", 0.3378, 0.7888, 0.4475]], "relaxed_in": "r²SCAN", "starting_structure": "a calculated one from the Alexandria database"}, "ground_state": {"method": "r²SCAN", "program": "our DFT code", "energy_above_hull_meV_per_atom": 85, "magnetic_order": "none"}, "run_times": {"this_property": ["Our DFT code, r²SCAN single point with density of states (12 atoms, 144 k-points, 1,056-point k-mesh for the density of states): 60 s on 16 vCPUs (Intel Xeon)."]}}